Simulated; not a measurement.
{"formula": "Y3ScAg2", "space_group": "P4/mmm", "property": "relaxed structure and formation energy", "method": {"name": "r²SCAN", "program": "dft", "known_error": "On alloys and other crystals with few anions or none in our tests, it missed measured formation enthalpies by 0.05 eV per atom and volumes by 1.5% on average. Its competing phases and elements may have used any of our builds. Put on one zero, their energies agreed within 0.13 meV per atom in nine of ten, but about one magnetic run in fifty ended in another state."}, "notes": ["A learned potential took the relaxation's first steps, and DFT finished it. No distortion of lower symmetry was looked for, except any that an order of spins or orbitals brings, so the crystal may be unstable against one.", "The hull is built from a list of measured and predicted phases of these elements, in the same method. Most of those were relaxed by a learned potential and then loosely by DFT, which in a few left the potential's cell as it was.", "In our tests the cohesive energies of 22 transition metals missed by 0.4 eV per atom on average, and a compound carries its elements' errors in proportion.", "The states at the Fermi level are averaged over about 0.1 eV.", "A label such as Y1 counts that element's sites, in the structure's order.", "The formation energy is relative to hcp Y (ferromagnetic in r²SCAN, unlike the real metal; the moments lower that metal by about 40 meV per Y atom), hcp Sc (ferromagnetic in r²SCAN, unlike the real metal; the moments lower that metal by about 40 meV per Sc atom) and fcc Ag.", "Our list of phases has no other structure of this formula, so none was compared.", "r²SCAN can give a metal moments that are too large, or that the real one lacks, and can choose the wrong order."], "values": {"formation_energy_eV_per_atom": -0.184, "energy_above_hull_meV_per_atom": 35, "cohesive_energy_eV_per_atom": 3.87, "band_gap_eV": 0.0, "states_at_fermi_level_per_eV_per_atom": 0.78, "unenhanced_sommerfeld_coefficient_mJ_per_K2_per_mol_of_atoms": 1.83, "density_g_per_cm3": 5.64, "volume_Å3_per_atom": 25.88, "magnetic_order": "antiferromagnetic", "kind_of_order_is_decided_in_this_method": true, "net_moment_μB_per_formula_unit": 0.0, "dimensions_of_bonding": 3, "is_polar": false, "nearest_neighbours_Å": {"Y–Ag": 3.11, "Y–Sc": 3.47}, "neighbours": {"Y1": "8 Ag at 3.15 Å and 6 Y (4 at 3.59 and 2 at 3.66 Å)", "Y2": "4 Ag at 3.11 Å, 4 Sc at 3.47 Å and 5 Y (4 at 3.59 and 1 at 3.66 Å)", "Sc": "8 Y at 3.47 Å and 4 Sc at 3.59 Å [cuboctahedron]", "Ag": "8 Y (4 at 3.11 and 4 at 3.15 Å) and 4 Ag at 3.59 Å"}, "lowest_mixture_of_other_formulas": [{"formula": "Y2Ag", "space_group": "Pnma", "share_of_atoms": 0.5, "formation_energy_eV_per_atom": -0.221, "structure_is_by_analogy": true}, {"formula": "YAg", "space_group": "Pm-3m", "share_of_atoms": 0.333, "formation_energy_eV_per_atom": -0.323, "structure_is_from": "the Materials Project"}, {"formula": "Sc", "share_of_atoms": 0.167}], "energy_above_that_mixture_meV_per_atom": 35}, "structure": {"cell": {"a": 3.59, "c": 12.049}, "sites": [["Y", "1a", 0, 0, 0], ["Y", "2g", 0, 0, 0.3041], ["Sc", "1d", 0.5, 0.5, 0.5], ["Ag", "2h", 0.5, 0.5, 0.1554]], "relaxed_in": "r²SCAN", "before_relaxation": {"source": "a calculated one from the Alexandria database", "space_group": "P4/mmm", "cell": {"a": 3.61, "c": 11.835}, "sites": [["Y", "1a", 0, 0, 0], ["Y", "2g", 0, 0, 0.3122], ["Sc", "1d", 0.5, 0.5, 0.5], ["Ag", "2h", 0.5, 0.5, 0.1571]]}}, "run_times": {"relaxation_and_ground_state": ["The learned potential PET-MAD, first guess at the structure, which DFT may not use (6 atoms): 11 s on 4 vCPUs (AMD EPYC).", "r²SCAN single point, 5 runs: from 9 s (6 atoms, 288 k-points, light settings) to 36 s (12 atoms, 144 k-points, spin-polarised, light settings) on 4 vCPUs (AMD EPYC), summing to 1.8 min.", "r²SCAN single point, 3 runs (12 atoms, spin-polarised): from 18 s (144 k-points, light settings) to 22 s (288 k-points) on 16 vCPUs (AMD EPYC), summing to 61 s.", "r²SCAN relaxation (6 atoms, 256 k-points, spin-polarised, 4 steps): 11 s on 16 vCPUs (AMD EPYC).", "r²SCAN single point, 2 runs (12 atoms, 144 k-points, spin-polarised, light settings): 44 to 71 s each on 4 vCPUs (AMD EPYC).", "r²SCAN single point with band energies (12 atoms, 288 k-points, bands at 96 k-points, spin-polarised): 40 s on 16 vCPUs (AMD EPYC).", "Together these used 45 vCPU-minutes."]}}